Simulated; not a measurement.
{"formula": "Cr5Rh6Sn", "space_group": "Immm", "property": "altermagnetism and spin splitting", "method": {"name": "r²SCAN", "program": "dft", "known_error": "Its classing of a given order agreed with a second analysis for all 137 antiferromagnets in our tests, so it is as sure as the calculated order and structure."}, "notes": ["The values leave out spin–orbit coupling.", "The remaining notes are on the crystal's structure and ground state.", "r²SCAN puts the magnetic metals Cr, Fe and Co too low in energy beside many of their compounds, so one that has been made can seem unstable, most of all where that element is among its competing phases.", "r²SCAN can give a metal moments that are too large, or that the real one lacks, and can choose the wrong order.", "r²SCAN's large moments on Cr made several metals' volumes over 5% too large in our tests."], "structure": {"cell": {"a": 3.92, "b": 7.322, "c": 11.811}, "sites": [["Cr", "2a", 0, 0, 0], ["Cr", "4i", 0, 0, 0.3237], ["Cr", "4j", 0.5, 0, 0.1657], ["Rh", "4h", 0, 0.256, 0.5], ["Rh", "8l", 0, 0.2474, 0.1683], ["Sn", "2d", 0.5, 0, 0.5]], "relaxed_in": "r²SCAN", "starting_structure": "a calculated one from the Alexandria database"}, "values": {"is_altermagnet": false, "largest_spin_moment_within_a_sphere_μB": 2.92}, "ground_state": {"method": "r²SCAN", "program": "dft", "energy_above_hull_meV_per_atom": 29, "magnetic_order": "antiferromagnetic"}, "notes_on_the_results": {"notes": ["In the calculated order, spins are opposed in all of the Cr2–Cr3 pairs at 2.71 Å and in all of the Cr1–Cr3 pairs at 2.77 Å. An element's sites are numbered as they come in the structure. The real crystal's pattern can be another.", "It isn't an altermagnet, since a translation takes one spin's atoms to the other's, which makes the two spins' bands the same at every k-point. None of the orders that were searched is one."]}}